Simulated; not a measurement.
{"formula": "Cs6Bi4O9", "space_group": "P-1", "property": "orbital make-up of the electronic states", "method": {"name": "r²SCAN, with Löwdin's projections of the states", "program": "our DFT code", "known_error": "In our tests on 61 crystals, our DFT code and VASP agreed within 0.05 eV on a centre and 1 point on a share nine times in ten, but another choice of orbitals often changes a share by 10 to 60% of itself, and typically moves a centre by 0.1 eV, or by 0.3 for an early metal's d and 0.7 for a metal's p."}, "notes": ["Our DFT code projects the states on free atoms' orbitals, made orthogonal by Löwdin's method, and our own script averages over energy, so counts and shares are approximate.", "A shell's centre is the mean energy of the middle 80% of its filled states, over all its element's atoms, and its marks are the means around their 10% and 90% points. Its count includes its share of the bonds, so a formally empty shell has one too.", "What a shell has below the lowest energy that is counted, as in the 2s bands of N, O and F, is left out, so its count can be short.", "Energies are from the valence-band top, and states are counted down to −12 eV, or −17 for Cs 5p and Bi 6s. A shell may have gaps between its marks, so its centre is a mean and needn't be a level. Weight in a distant band can pull a mark far out, and the centre too.", "The shares of the highest filled and the lowest empty state are means over any states that are degenerate with them. Those within 0.3 eV can differ, since a flatter band nearby can outweigh that state.", "The rest of the states lies in shells that aren't named, such as most elements' outer s, or in no orbital, as between the atoms. Most metals' empty p shells aren't projected on, so their neighbours' counts and shares take in part of that weight.", "The empty d shell of Cs isn't projected on, so the other atoms' shares take in part of that weight.", "These states are calculated without spin–orbit coupling, which would split Bi 6p and Cs 5p."], "structure": {"cell": {"a": 8.192, "b": 9.98, "c": 12.359, "alpha": 104.21, "beta": 94.29, "gamma": 91.57}, "sites": [["Cs", "2i", 0.0607, 0.2626, 0.2592], ["Cs", "2i", 0.1204, 0.0509, 0.6384], ["Cs", "2i", 0.121, 0.8636, 0.0567], ["Cs", "2i", 0.3481, 0.3554, 0.5523], ["Cs", "2i", 0.3846, 0.5411, 0.1354], ["Cs", "2i", 0.4331, 0.7487, 0.7531], ["Bi", "2i", 0.1107, 0.4334, 0.8547], ["Bi", "2i", 0.1674, 0.6675, 0.4127], ["Bi", "2i", 0.3615, 0.1408, 0.9297], ["Bi", "2i", 0.3884, 0.9589, 0.3686], ["O", "2i", 0.0574, 0.431, 0.686], ["O", "2i", 0.2093, 0.7745, 0.2918], ["O", "2i", 0.2036, 0.9776, 0.8574], ["O", "2i", 0.2096, 0.0943, 0.4046], ["O", "2i", 0.2446, 0.2209, 0.0683], ["O", "2i", 0.269, 0.5992, 0.8927], ["O", "2i", 0.2875, 0.2806, 0.8284], ["O", "2i", 0.3153, 0.5088, 0.364], ["O", "2i", 0.4022, 0.8775, 0.5094]], "relaxed_in": "r²SCAN", "starting_structure": "a measured one from the Crystallography Open Database"}, "values": {"filled_shells": {"Cs 5p": {"electrons_per_atom": 5.9, "centre_eV": -7.48, "lower_mark_eV": -8.1, "upper_mark_eV": -6.9}, "Bi 6s": {"electrons_per_atom": 1.5, "centre_eV": -8.34, "lower_mark_eV": -9.6, "upper_mark_eV": -2.6}, "Bi 6p": {"electrons_per_atom": 1.7, "centre_eV": -2.63, "lower_mark_eV": -5.0, "upper_mark_eV": -0.9}, "O 2p": {"electrons_per_atom": 5.1, "centre_eV": -1.47, "lower_mark_eV": -4.2, "upper_mark_eV": -0.4}}, "shares_within_0.3_eV_of_the_valence_band_top_percent": {"O 2p": 78, "Bi 6p": 9, "Bi 6s": 8, "the rest": 5}, "shares_within_0.3_eV_of_the_conduction_band_bottom_percent": {"Bi 6p": 53, "O 2p": 21, "Bi 6s": 3, "the rest": 23}, "shares_of_the_highest_filled_state_percent": {"O 2p": 75, "Bi 6p": 10, "Bi 6s": 9, "the rest": 5}, "shares_of_the_lowest_empty_state_percent": {"Bi 6p": 55, "O 2p": 20, "Bi 6s": 3, "the rest": 22}}, "ground_state": {"method": "r²SCAN", "program": "our DFT code", "energy_above_hull_meV_per_atom": 9, "magnetic_order": "none"}, "notes_on_the_results": {"notes": ["The highest energy at which Cs 5p holds most of the states is −6.75 eV, and the next band begins 2.70 eV above that.", "The remaining notes are on the crystal's structure and ground state.", "Without spin–orbit coupling, a wide gap in r²SCAN of an oxide of Bi is typically within about 10% of the measured edge of absorption."]}, "run_times": {"this_property": ["Our DFT code, r²SCAN single point with density of states (38 atoms, 3×3×3 k-mesh, 210-point k-mesh for the density of states): 4.3 min on 16 vCPUs (AMD EPYC)."]}}